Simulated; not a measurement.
{"formula": "Pb2VO2(SeO3)2Cl", "space_group": "P2_1", "property": "the gap, split-off energies, and Rashba and valley splittings of an insulator", "method": {"name": "a study of the band edges with spin–orbit coupling, starting from the crystal as relaxed in r²SCAN", "program": "dft", "settings": {"functional": "r2SCAN"}, "run_in": "r²SCAN with spin–orbit coupling", "as_run": ["The DFT code calculated the crystal again in r²SCAN with spin–orbit coupling, self-consistently and with no atom moved."], "in_general": "The DFT code finds the band edges self-consistently with spin–orbit coupling, on the ground state's structure. A Rashba or other linear coefficient is half the slope at which the spins' branches part, from where time reversal joins them. In r²SCAN, split-off energies lie typically 5% under the measurements in Carrier and Wei (arXiv:cond-mat/0403409). One giant Rashba splitting matches Sakano's photoemission (arXiv:1205.3005). The gaps are too narrow. The DFT code gives the levels and spins. Our own scripts take their differences and slopes, and take the crystal field out of a split-off energy by Hopfield's model."}, "notes": ["The DFT code calculated the crystal again in r²SCAN with spin–orbit coupling, self-consistently and with no atom moved."], "values": {"band_gap_with_spin–orbit_coupling_in_r²SCAN_in_eV": 1.61, "split-off_energy_of_the_valence_edge_in_r²SCAN_in_eV": null, "spin_splitting_at_the_valence_edge_in_r²SCAN_in_meV": 2, "linear_coefficient_of_the_valence_edge's_spin_splitting_in_r²SCAN_in_eV_Å": null, "share_of_Rashba's_pattern_in_the_valence_edge's_spins_in_r²SCAN_in_%": null, "share_of_the_valence_edge's_spins_on_one_axis_in_r²SCAN_in_%": null, "overall_share_of_the_valence_edge's_spins_on_one_axis_in_r²SCAN_in_%": null, "split-off_energy_of_the_conduction_edge_in_r²SCAN_in_eV": null, "spin_splitting_at_the_conduction_edge_in_r²SCAN_in_meV": 0, "linear_coefficient_of_the_conduction_edge's_spin_splitting_in_r²SCAN_in_eV_Å": 0.02, "share_of_Rashba's_pattern_in_the_conduction_edge's_spins_in_r²SCAN_in_%": 0, "share_of_the_conduction_edge's_spins_on_one_axis_in_r²SCAN_in_%": null, "overall_share_of_the_conduction_edge's_spins_on_one_axis_in_r²SCAN_in_%": null, "valley_splitting_of_the_valence_edge_in_r²SCAN_in_meV": 0}, "structure": {"cell": {"a": 8.404, "b": 5.297, "c": 10.774, "beta": 112.11}, "sites": [["Pb", "2a", 0.1771, 0, 0.1862], ["Pb", "2a", 0.2982, 0.4585, 0.5028], ["V", "2a", 0.3517, 0.4724, 0.94], ["Se", "2a", 0.1265, 0.963, 0.8052], ["Se", "2a", 0.4897, 0.4534, 0.2737], ["Cl", "2a", 0.1212, 0.9408, 0.4424], ["O", "2a", 0.0864, 0.4136, 0.2555], ["O", "2a", 0.1352, 0.2333, 0.8939], ["O", "2a", 0.1843, 0.7366, 0.934], ["O", "2a", 0.3268, 0.3848, 0.127], ["O", "2a", 0.3341, 0.5108, 0.7862], ["O", "2a", 0.4188, 0.709, 0.334], ["O", "2a", 0.4409, 0.2278, 0.3698], ["O", "2a", 0.4734, 0.1547, 0.969]], "relaxed_in": "r²SCAN", "starting_structure": "a measured one from the Crystallography Open Database"}, "notes_on_the_results": {"notes": ["Band gap with the coupling: 1.61 eV, indirect, from a point near k = (0, 0.38, 0.5) to Γ, against 1.60 eV without it. Here k is in the reciprocal axes of the conventional cell.", "Without the coupling, neither edge is a threefold level that lies clear of the other bands, so no split-off energy is given.", "Spins at the valence edge: the band's two branches lie 1.9 meV apart. The edge lies 0.148 Å⁻¹ from the zone-boundary point k = (0, 0.5, 0.5), where time reversal makes them meet, and 34 meV higher than the band there. That is more than the splitting, so the edge has been moved by something else, and no linear coefficient describes it.", "Spins at the conduction edge: the band's two branches lie within 1 meV of each other. Near Γ they have no splitting that is linear in k, or one with a coefficient under 0.05 eV Å. The fit gives about 0.019, which is too small for this tool to resolve."]}, "run_times": {"this_calculation": ["r²SCAN+SOC single point with band energies (28 atoms, 24 k-points, with a search for the band edges over many further k-points): 1.8 min on 16 vCPUs (AMD EPYC)."]}}